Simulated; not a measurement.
{"formula": "Tl3BiCl6", "space_group": "P4_2/m", "property": "spin–orbit splittings at the band edges", "method": {"name": "r²SCAN with spin–orbit coupling", "program": "dft", "known_error": "In our tests on 11 semiconductors with no atom heavier than tellurium, r²SCAN's split-off energies were typically 5% under the measured ones (in Carrier and Wei, arXiv:cond-mat/0403409), while its gaps are usually too narrow, and its spin splittings have had only one test against measurement (Sakano et al., arXiv:1205.3005)."}, "notes": ["The bands, and so the gap, were made self-consistent with spin–orbit coupling, with no atom moved.", "The crystal has an inversion, which with time reversal keeps every level twofold, so no band's spins are split.", "The remaining notes are on the crystal's structure and ground state.", "Without spin–orbit coupling, the gap in r²SCAN+rVV10 of a compound of Pb, Bi or Po can be far wider than the real one, as it is in PbTe and Bi₂Te₃.", "With spin–orbit coupling a gap in r²SCAN+rVV10 is usually too narrow, so it needn't be nearer the real one than the gap without."], "values": {"r²SCAN_gap_without_the_coupling_eV": 3.14, "r²SCAN_gap_with_the_coupling_eV": 2.46, "valence_top_at": "X", "conduction_bottom_at": "Γ", "valence_spin_splitting_meV": 0, "valence_spin_splitting_coefficient_α_eV_Å": 0, "conduction_spin_splitting_meV": 0, "conduction_spin_splitting_coefficient_α_eV_Å": 0}, "structure": {"cell": {"a": 8.875, "c": 7.368}, "sites": [["Tl", "2a", 0, 0, 0], ["Tl", "4j", 0.4166, 0.2327, 0], ["Bi", "2c", 0, 0.5, 0], ["Cl", "4j", 0.2982, 0.5659, 0], ["Cl", "8k", 0.0676, 0.294, 0.2573]], "relaxed_in": "r²SCAN+rVV10", "starting_structure": "a calculated one from the Materials Project"}, "ground_state": {"method": "r²SCAN+rVV10", "program": "dft", "energy_above_hull_meV_per_atom": 11, "magnetic_order": "none"}, "notes_on_the_results": {"notes": ["Without the coupling, neither edge is a threefold level that lies clear of the other bands, so no split-off energy is given."]}, "run_times": {"this_property": ["r²SCAN single point, 2 runs (20 atoms): 13 s (3×3×3 k-mesh) and 20 s (72 k-points) on 4 vCPUs (AMD EPYC).", "r²SCAN single point with band energies (20 atoms, 3×3×3 k-mesh, bands at 31 k-points): 6 s on 16 vCPUs (AMD EPYC).", "r²SCAN single point with band energies (20 atoms, 3×3×3 k-mesh, bands at 9 k-points): 15 s on 4 vCPUs (AMD EPYC).", "r²SCAN+SOC single point with band energies (20 atoms, 3×3×3 k-mesh, with a search for the band edges over many further k-points): 26 s on 16 vCPUs (AMD EPYC).", "Together these used 12 vCPU-minutes."]}}